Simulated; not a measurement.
{"title": "Diffusion of La through Ta₂N, by Ta vacancies", "series": ["Guests in Ta₂N, on the Ta site", "La in conducting nitrides, on a metal's site"], "method": "Plane-wave PAW DFT in our DFT code, in a neutral periodic cell of the ideal crystal, of fixed size, at 0 K, with no zero-point energy or spin–orbit coupling. The learned potential PET-OMat-S 1.0 proposed starting structures, and gives none of the values. r²SCAN relaxed them with quicker settings: a 2×2×2 k-mesh, a smearing of 0.2 eV, coarser grids, larger cores for a host's late metals, and plane waves that fade out around 390 eV. r²SCAN's energies are single points at those structures, on a 6×6×6 mesh (interpolated from a coarser one) with that cutoff at 510 eV and a search for lower electronic and magnetic states, and are extrapolated from a smearing of 0.1 eV to none. PBEsol, RPBE and optB86b-vdW gave single points on the coarse mesh, with spin only where r²SCAN has moments and with those structures stretched to each one's own lattice, and take r²SCAN's correction for the mesh. Tantalum has 13 valence electrons.", "search": "The potential found 27 forms and tried 110 paths between them. r²SCAN then made 20 relaxations, screened the saddles that could matter by single points, and made 13 climbing-image elastic bands, from bent starts. No saddle's vibrations were calculated. The search allows one vacancy, within 5.5 Å of the guest, and at most one host atom on a wrong site, so it leaves out clusters of vacancies. This is diffusion through the perfect lattice, while in a real film grain boundaries are often much faster.", "definitions": "The migration barrier is the highest saddle of the lowest path found on which the guest can travel without end, over the defect's lowest form. The pair has to travel as a whole, so the vacancy must also get round the guest, or leave it and come back. A binding energy is positive where the two attract. The activation energies are the highest saddle over the lone guest on its site, with and without the cost of making the vacancy, and hold at low temperature while few guests are paired. But where a vacancy costs less than the binding energy, most guests on these sites are paired in equilibrium, so the one with equilibrium vacancies counts from the pair, and equals the migration barrier. Clusters aren't allowed for. A guest that prefers another sort of site has to pay that difference too. A removed host atom goes to a reservoir at either of two limits. Each is where the host meets that pure element (body-centred cubic Ta; N₂ gas) or, if that comes first, where the other element's vacancies cost nothing. Each method has its own limits, which are named as in r²SCAN. These are outer bounds, which ignore antisites, the host's other compounds and any that the guest would form. A relaxation volume is by how much the defect would swell the crystal at a fixed shape (which the bulk modulus also assumes), and directions are on the conventional cell's three axes.", "known_errors": "Against measurements, the main method's activation energies with equilibrium vacancies, taken at a pure element's chemical potential or midway between the two and not at these records' narrower limits, were 51% off on average (2.25 eV, and at worst 101% too high, for Mo in MoSi₂) for 10 cases in TiC, ZrC, NbC, NiAl, MoSi₂, TiSi₂, CoSi₂ and TiN, and 9 were too high. That misses our mark for the values. The other functionals erred alike. The cell's size and the search's limits explain a part. The rest, which wasn't tested, is probably that real samples are off stoichiometry, and diffuse by clusters of defects or along boundaries. So diffusion in a real film may be many decades faster. The barrier wasn't checked apart from the other terms. In tests, a final mesh 1.6 times as dense moved 9 barriers by 0.01 eV on average (0.4% of their size, and 0.03 eV at most), and 21 vacancies' formation energies by 0.03 eV on average (1.4% of their size, and 0.13 eV at most). Cells of twice the size moved 14 barriers by 0.09 eV on average (3.0% of their size, and 0.39 eV at most), and 12 vacancies' formation energies by 0.07 eV on average (2.3% of their size, and 0.29 eV at most). VASP in our DFT code's place moved 7 barriers by 0.01 eV on average (0.3% of their size, and 0.02 eV at most), and 4 vacancies' formation energies by 0.01 eV on average (0.3% of their size, and 0.02 eV at most). The search can miss a lower path or form. Of 53 routes that a test searched again, twice as hard and with other potentials, 4 ended with a saddle or a resting form over 0.1 eV lower, and 2 with one that much higher, by up to 23% of the barrier. Binding energies are less sure in proportion. The denser mesh moved 7 of them by 0.03 eV on average (9% of their size, and 0.06 eV at most), and the larger cells moved 10 by 0.04 eV (10%, and 0.14 eV at most).", "host": {"name": "Ta₂N", "structure": "ε-Fe₂N type, a hexagonal metal with half its octahedral holes filled", "space_group": "P-31m (162)", "r²SCAN lattice constants, Å": [5.29, 5.29, 4.931], "r²SCAN bulk modulus, GPa": 298, "supercell": "108 sites, at least 11.67 Å from their images", "formation energy, eV per atom": {"r²SCAN": -1.03, "PBEsol": -1.06, "RPBE": -0.78, "optB86b-vdW": -1.03}, "r²SCAN mean Bader charges, e": {"Ta": 0.93, "N": -1.86}, "r²SCAN chemical potentials, in eV from the pure elements'": {"Ta-rich": {"Ta": 0.0, "N": -3.09}, "N-rich": {"Ta": -1.54, "N": 0.0}}}, "values": {"migration barrier, eV": {"r²SCAN": 4.43, "PBEsol": 4.37, "RPBE": 3.98, "optB86b-vdW": 4.27}, "vacancy's formation energy, eV": {"against pure Ta": {"r²SCAN": 2.55, "PBEsol": 2.77, "RPBE": 2.24, "optB86b-vdW": 2.67}, "Ta-rich": {"r²SCAN": 2.55, "PBEsol": 2.77, "RPBE": 2.24, "optB86b-vdW": 2.67}, "N-rich": {"r²SCAN": 1.0, "PBEsol": 1.18, "RPBE": 1.06, "optB86b-vdW": 1.12}}, "activation energy with equilibrium vacancies, eV": {"Ta-rich": {"r²SCAN": 5.87, "PBEsol": 6.1, "RPBE": 5.43, "optB86b-vdW": 5.92}, "N-rich": {"r²SCAN": 4.43, "PBEsol": 4.52, "RPBE": 4.25, "optB86b-vdW": 4.37}}, "binding energy of the lowest pair, eV": {"r²SCAN": 1.11, "PBEsol": 1.04, "RPBE": 0.79, "optB86b-vdW": 1.01}, "activation energy at a fixed concentration of vacancies, eV": {"r²SCAN": 3.32, "PBEsol": 3.33, "RPBE": 3.19, "optB86b-vdW": 3.25}, "r²SCAN binding energy of a pair 5.26 Å apart, partly with the quicker settings, eV": 0.03, "the path's highest hop that moves the guest": {"in which": "an atom of Ta moves 2.9 Å and the guest moves 1.43 Å", "its top over the lowest pair, eV": {"r²SCAN": 4.43, "PBEsol": 4.37, "RPBE": 4.02, "optB86b-vdW": 4.27}}, "directions": "That barrier is for travel within the (0 0 1) plane or any equivalent. A vacancy that goes further than 5.5 Å from the guest wasn't tried, and might open more directions at that barrier.", "migration barrier in all three dimensions (an upper bound), eV": {"r²SCAN": 4.79, "PBEsol": 4.7, "RPBE": 4.34, "optB86b-vdW": 4.56}, "agreement": "r²SCAN, PBEsol, RPBE and optB86b-vdW put the migration barrier from 3.98 to 4.43 eV, a spread of 10% of r²SCAN's value."}, "rates": {"about": "Each is log₁₀ of a rate in s⁻¹, as ν exp(−E/kT) with that functional's energy. ν is 3.4 THz, the frequency in a sine-shaped well of the limiting hop's r²SCAN height, length and mass. That leaves out the entropy and the number of equivalent hops, which can add two or more decades, and an error of 0.1 eV is 0.75 decades at 400 °C.", "one pair's passages over the highest saddle": {"100 °C": {"r²SCAN": -47.3, "PBEsol": -46.5, "RPBE": -41.3, "optB86b-vdW": -45.1}, "400 °C": {"r²SCAN": -20.6, "PBEsol": -20.2, "RPBE": -17.3, "optB86b-vdW": -19.4}, "800 °C": {"r²SCAN": -8.3, "PBEsol": -8.0, "RPBE": -6.2, "optB86b-vdW": -7.5}}}, "the lowest form, in r²SCAN": {"form": "The guest lies off the sites, 1.5 Å from the nearest. Empty sites: Ta (1.5 Å from the guest), Ta (1.5 Å from the guest).", "guest's nearest atoms' distances, Å": {"N": [2.67, 2.67, 2.85, 2.85, 2.85, 2.85], "Ta": [2.79, 2.79, 2.79, 2.79, 3.43, 3.43, 3.43, 3.43]}, "guest's Bader charge, e": 1.05, "guest's Bader volume, Å³": 19.2, "guest's moment, μB": 0.0, "relaxation volume, Å³": 2.0, "atoms around the guest (x y z from it, Å)": "N -2.66 0.00 -0.08; N 2.67 0.00 0.08; Ta -1.90 -1.61 -1.27; Ta -1.90 1.61 -1.27; Ta 1.90 1.61 1.27; Ta 1.90 -1.61 1.27; N 0.02 1.54 2.40; N 0.02 -1.54 2.40; N -0.02 -1.54 -2.40; N -0.02 1.54 -2.40; Ta 0.84 -3.09 -1.23; Ta 0.84 3.09 -1.23; Ta -0.84 3.09 1.23; Ta -0.84 -3.09 1.23"}, "the highest saddle, in r²SCAN": {"on a hop in which": "an atom of Ta moves 2.9 Å and the guest moves 1.43 Å", "guest's nearest atoms' distances, Å": {"N": [2.37, 2.38, 2.4], "Ta": [2.98, 3.0, 3.0, 3.01]}, "guest's Bader charge, e": 1.13, "guest's Bader volume, Å³": 18.7, "guest's moment, μB": 0.0, "relaxation volume, Å³": 9.8, "atoms around the guest (x y z from it, Å)": "N -0.69 1.62 -1.59; N 2.13 -0.01 1.07; N -0.65 -1.65 -1.61; Ta -2.44 -1.67 -0.33; Ta 1.23 1.56 2.24; Ta -2.51 1.63 -0.29; Ta 1.23 -1.59 2.24; Ta -1.50 -0.01 -2.77; Ta 0.27 3.15 -0.37; Ta 0.28 -3.16 -0.35; Ta 2.91 1.53 -0.25; Ta 2.93 -1.55 -0.24; N -3.25 -0.09 0.75; Ta 1.13 1.54 -2.80; Ta 1.13 -1.58 -2.81"}, "path": {"about": "Energies here are r²SCAN's with the quicker settings, over form A, which is the lowest with the final ones. These hops can be repeated without end, and each round advances the guest by 2.65 Å along [0 1 0] on average.", "forms": {"A": {"energy, eV": 0.0, "form": "The guest lies off the sites, 1.5 Å from the nearest. Empty sites: Ta (1.5 Å from the guest), Ta (1.5 Å from the guest)."}, "B": {"energy, eV": 1.08, "form": "The guest is on a site of Ta, 0.07 Å from its centre. Empty site: Ta (5.2 Å from the guest)."}, "C": {"energy, eV": 0.84, "form": "The guest is on a site of Ta, 0.29 Å from its centre. Empty site: Ta (2.8 Å from the guest)."}, "D": {"energy, eV": 0.65, "form": "The guest is on a site of Ta, 0.23 Å from its centre. Empty site: Ta (2.8 Å from the guest)."}, "E": {"energy, eV": 1.18, "form": "The guest is on a site of Ta, 0.05 Å from its centre. Empty site: Ta (5.3 Å from the guest)."}, "F": {"energy, eV": 0.78, "form": "The guest is on a site of Ta, 0.21 Å from its centre. Empty site: Ta (2.8 Å from the guest)."}, "G": {"energy, eV": 0.57, "form": "The guest is on a site of Ta, 0.27 Å from its centre. Empty site: Ta (2.8 Å from the guest)."}}, "hops": [{"from": "A", "to": "B", "in which": "an atom of Ta moves 2.9 Å and the guest moves 1.43 Å", "top, eV": 4.42}, {"from": "B", "to": "C", "in which": "an atom of Ta moves 2.81 Å", "top, eV": null, "note": "Its top wasn't converged in DFT, but was judged to lie below the highest."}, {"from": "C", "to": "D", "in which": "the guest moves 2.56 Å", "top, eV": 1.81}, {"from": "D", "to": "E", "in which": "an atom of Ta moves 2.95 Å", "top, eV": 4.33}, {"from": "E", "to": "F", "in which": "an atom of Ta moves 2.95 Å", "top, eV": 4.19}, {"from": "F", "to": "G", "in which": "an atom of Ta moves 2.96 Å", "top, eV": 3.71}, {"from": "G", "to": "G", "in which": "the guest moves 2.35 Å", "top, eV": null, "note": "Its top wasn't converged in DFT, but was judged to lie below the highest."}, {"from": "G", "to": "F", "in which": "an atom of Ta moves 2.96 Å", "top, eV": 3.71}, {"from": "F", "to": "E", "in which": "an atom of Ta moves 2.95 Å", "top, eV": 4.19}, {"from": "E", "to": "D", "in which": "an atom of Ta moves 2.95 Å", "top, eV": 4.33}, {"from": "D", "to": "C", "in which": "the guest moves 2.56 Å", "top, eV": 1.81}, {"from": "C", "to": "B", "in which": "an atom of Ta moves 2.81 Å", "top, eV": null, "note": "Its top wasn't converged in DFT, but was judged to lie below the highest."}, {"from": "B", "to": "A", "in which": "an atom of Ta moves 2.9 Å and the guest moves 1.43 Å", "top, eV": 4.42}]}, "run_times": ["r²SCAN relaxation of the perfect supercell, in our DFT code (108 atoms): 62 s on 16 vCPUs (AMD EPYC).", "r²SCAN single points at the full cutoff, on the fine mesh with a search for lower electronic states, and on the coarse mesh, in our DFT code, 2 runs (107 to 108 atoms): 356 to 373 s each on 32 vCPUs (AMD EPYC).", "single points in PBEsol, RPBE, optB86b-vdW, in our DFT code, 2 runs (107 to 108 atoms): 112 to 140 s each on 8 vCPUs (AMD EPYC).", "relaxations of a reference crystal or molecule in each functional, in our DFT code, 8 runs (1 to 9 atoms): 5 to 60 s each on 8 vCPUs (AMD EPYC).", "a search for forms and paths with the learned potential PET-OMat-S 1.0, which only proposes structures (107 atoms): 673 s on 8 vCPUs (Intel Xeon).", "a stretch of the search for the lowest path, which is many r²SCAN relaxations and elastic bands, in our DFT code (107 atoms): 327 s on one H100.", "r²SCAN single points at the full cutoff, on the fine mesh with a search for lower electronic states, and on the coarse mesh, in our DFT code, 9 runs (107 to 108 atoms): 34 to 46 s each on one H100.", "single points in PBEsol, RPBE, optB86b-vdW, in our DFT code, 2 runs (107 to 108 atoms): 11 to 45 s each on one H100.", "a search for single sites' forms with the learned potential PET-OMat-S 1.0, which only proposes structures, 2 runs (107 to 108 atoms): 99 to 506 s each on 4 vCPUs (AMD EPYC).", "r²SCAN relaxations of one site, in our DFT code, 2 runs (107 to 108 atoms): 93 to 264 s each on 8 vCPUs (AMD EPYC, AMD EPYC 9755)."]}